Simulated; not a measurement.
{"formula": "Gd2B4O9", "space_group": "P-1", "property": "relaxed structure and formation energy", "method": {"name": "r²SCAN", "program": "dft", "known_error": "On oxides and halides in our tests, it missed measured formation enthalpies by 0.07 eV per atom and volumes by 1% on average. Its competing phases and elements may have used any of our builds. Put on one zero, their energies agreed within 0.13 meV per atom in nine of ten, but about one magnetic run in fifty ended in another state."}, "notes": ["A learned potential took the relaxation's first steps, and DFT finished it. No distortion of lower symmetry was looked for, except any that an order of spins or orbitals brings, so the crystal may be unstable against one.", "The hull is built from a list of measured and predicted phases of these elements, in the same method. Most of those were relaxed by a learned potential and then loosely by DFT, which in a few left the potential's cell as it was.", "A label such as Gd1 counts that element's sites, in the structure's order.", "The measured crystal that matches it was made under high pressure, and may be only metastable at normal pressure.", "Our list of phases has no other structure of this formula, so none was compared.", "The gap in r²SCAN is typically 20 to 30% too narrow, by our tests.", "r²SCAN can choose the wrong magnetic order, or give one to a crystal that really has none."], "caution": "Some of these results are doubtful; see the notes after them.", "structure": {"cell": {"a": 6.2, "b": 6.482, "c": 7.522, "alpha": 102.28, "beta": 97.06, "gamma": 102.55}, "sites": [["Gd", "2i", 0.0475, 0.0917, 0.2847], ["Gd", "2i", 0.3868, 0.6774, 0.3586], ["B", "2i", 0.1264, 0.3566, 0.6527], ["B", "2i", 0.1617, 0.6786, 0.9256], ["B", "2i", 0.2296, 0.3345, 0.981], ["B", "2i", 0.4949, 0.1487, 0.188], ["O", "2i", 0.0051, 0.7855, 0.0177], ["O", "2i", 0.0412, 0.5359, 0.7485], ["O", "2i", 0.0768, 0.8159, 0.4425], ["O", "2i", 0.2615, 0.2642, 0.7908], ["O", "2i", 0.2728, 0.5691, 0.0388], ["O", "2i", 0.2787, 0.4062, 0.5255], ["O", "2i", 0.3135, 0.864, 0.8805], ["O", "2i", 0.3604, 0.2818, 0.1401], ["O", "2i", 0.4337, 0.0482, 0.3226]], "relaxed_in": "r²SCAN", "before_relaxation": {"source": "a measured one from the Crystallography Open Database", "space_group": "P-1", "cell": {"a": 6.197, "b": 6.476, "c": 7.525, "alpha": 102.39, "beta": 96.98, "gamma": 102.54}, "sites": [["Gd", "2i", 0.0464, 0.0917, 0.2842], ["Gd", "2i", 0.3877, 0.6778, 0.359], ["B", "2i", 0.1261, 0.3582, 0.6521], ["B", "2i", 0.1624, 0.6787, 0.9262], ["B", "2i", 0.2317, 0.3353, 0.9806], ["B", "2i", 0.4944, 0.149, 0.187], ["O", "2i", 0.0065, 0.7874, 0.0184], ["O", "2i", 0.0415, 0.5375, 0.7492], ["O", "2i", 0.0771, 0.8152, 0.4416], ["O", "2i", 0.2621, 0.2639, 0.7902], ["O", "2i", 0.2725, 0.5695, 0.0388], ["O", "2i", 0.2785, 0.4065, 0.5249], ["O", "2i", 0.314, 0.866, 0.8832], ["O", "2i", 0.3612, 0.2828, 0.1401], ["O", "2i", 0.4352, 0.0485, 0.3229]]}}, "values": {"formation_energy_eV_per_atom": -3.071, "energy_above_hull_meV_per_atom": 0, "cohesive_energy_eV_per_atom": 6.96, "band_gap_eV": 4.62, "gap_is_direct": true, "least_direct_gap_eV": 4.62, "density_g_per_cm3": 5.87, "volume_Å3_per_atom": 9.46, "magnetic_order": "antiferromagnetic", "kind_of_order_is_decided_in_this_method": false, "net_moment_μB_per_formula_unit": 0.0, "dimensions_of_bonding": 3, "is_polar": false, "nearest_neighbours_Å": {"B–O": 1.36, "Gd–O": 2.29}, "neighbours": {"Gd1": "10 O at 2.29 to 2.64 Å", "Gd2": "9 O at 2.33 to 2.70 Å", "B1 and B3": "4 O at 1.44 to 1.55 Å", "B2": "4 O at 1.42 to 1.49 Å", "B4": "3 O (2 at 1.36 and 1 at 1.39 Å)", "O1, O2 and O4": "2 B at 1.46 to 1.55 Å (113 to 122° apart) and 2 Gd at 2.45 to 2.65 Å", "O3, O6 and O9": "1 B at 1.36 to 1.47 Å and 3 Gd at 2.29 to 2.61 Å", "O5 and O7": "2 B at 1.36 to 1.49 Å (119 to 124° apart) and 1 Gd at 2.33 to 2.53 Å", "O8": "2 B at 1.39 and 1.50 Å (144° apart) and 2 Gd at 2.55 and 2.70 Å"}, "shortest_distances_of_other_pairs_Å": {"Gd–B": 2.78, "Gd–Gd": 3.75}, "lowest_mixture_of_other_formulas": [{"formula": "GdB3O6", "space_group": "C2/c", "share_of_atoms": 0.667, "formation_energy_eV_per_atom": -2.945, "structure_is_from": "the Materials Project"}, {"formula": "GdBO3", "space_group": "C2/c", "share_of_atoms": 0.333, "formation_energy_eV_per_atom": -3.31, "structure_is_from": "the Materials Project"}], "energy_above_that_mixture_meV_per_atom": -4}, "measured": ["Measured at an unlisted temperature: a = 6.197 Å, b = 6.476 Å, c = 7.525 Å, α = 102.39°, β = 96.98° and γ = 102.54° (Emme and Huppertz, Acta Crystallographica C, 2005; COD 2014619). That crystal was made under high pressure. The relaxed volume is 0.1% larger. In the measured cell, the relaxed fractional coordinates put every atom within 0.03 Å of its measured place."], "notes_on_the_results": {"notes": ["The lowest orders that were compared lie within 1 meV per magnetic atom of each other, so in this method the crystal would order only below about 10 K, if at all, unless other pairs of spins couple more strongly.", "Through its 10 O, Gd1 shares faces with 1 Gd and 1 B, edges with 4 Gd and 5 B, and corners with 2 Gd and 3 B. Through its 9 O, Gd2 shares a face with 1 Gd, edges with 4 Gd and 3 B, and corners with 2 Gd and 7 B. Through its 3 to 4 O, each B shares a face with 0 to 1 Gd, edges with 0 to 4 Gd, and corners with 1 to 4 Gd and 2 to 4 B (B–O–B 113 to 144°).", "The formation energy is relative to ferromagnetic hcp Gd, α-rhombohedral B and O₂ molecules.", "The relaxed crystal is itself among the listed phases, one from the Materials Project, and the Materials Project or the COD lists a sample in its space group.", "The magnetic order is undecided, since the lowest states are too close to rank with confidence.", "The gap depends on the order: in r²SCAN and on the same k-points, another state, with a net moment of 7.0 μB per formula unit, has a gap that is 0.05 eV narrower.", "The band gap is direct, at the zone-boundary point k = (0, 0.5, −0.5). The conduction bands are as low at the zone-boundary point k = (0, 0, 0.5), to within 0.01 eV. Here k is in the reciprocal axes of the conventional cell."]}, "run_times": {"relaxation_and_ground_state": ["The learned potential PET-OMat, first guess at the structure, which DFT may not use (30 atoms): 10 s on 4 vCPUs (Intel Xeon).", "r²SCAN single point, 43 runs (spin-polarised): from 9 s (30 atoms, 36 k-points, light settings) to 68 s (30 atoms, 144 k-points) on 16 vCPUs, summing to 15 min.", "r²SCAN relaxation (30 atoms, 36 k-points, spin-polarised, 6 steps): 22 s on 16 vCPUs (AMD EPYC).", "r²SCAN single point with band energies, 2 runs (30 atoms, 144 k-points, spin-polarised): 73 s (bands at 30 k-points) and 2.1 min (bands at 155 k-points) on 16 vCPUs (AMD EPYC).", "Together these used 4.9 vCPU-hours."]}}